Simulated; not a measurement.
{"formula": "Cu2ZnZrS4", "space_group": "I-42m", "property": "Raman spectrum", "method": {"name": "harmonic modes at Γ, from force constants, Born charges and Raman tensors by perturbation theory in r²SCAN, with Placzek's formula for a powder's areas at 532 nm and 300 K, off resonance", "program": "The DFT code, with our own scripts for the modes, their symmetries and their areas", "known_error": "In our tests on 40 insulators, half of 110 measured Raman lines were met within 1.4%, and nine in ten within 7%; the line of largest area was the one that is measured strongest in 8 of 10 crystals (whose spectra we took from memory), and no efficiency was set against a measured one."}, "notes": ["Strongest means of largest area. Widths aren't calculated, and a narrow line may stand taller.", "Only a few kinds of bond are examined in naming a mode's motion, so it may also stretch others.", "Copper's filled 3d levels lie too high in r²SCAN, which often makes the gap far too narrow, so the electrons' response may be several times too large.", "Stability away from Γ wasn't calculated.", "The remaining notes are on the crystal's structure and ground state.", "r²SCAN puts Cu's and Ag's filled d levels too high, so such a compound's gap is typically 0.6 to 1.1 eV too narrow, and can close."], "caution": "Some of these results are doubtful; see the notes after them.", "structure": {"cell": {"a": 5.475, "c": 10.6}, "sites": [["Cu", "4d", 0, 0.5, 0.25], ["Zn", "2a", 0, 0, 0], ["Zr", "2b", 0, 0, 0.5], ["S", "8i", 0.2421, 0.2421, 0.1317]], "relaxed_in": "r²SCAN", "starting_structure": "a calculated one from the Alexandria database"}, "values": {"lines_allowed_by_symmetry": 14, "strongest_line_cm-1": 362, "strongest_line_percent_of_area": 42, "strongest_line_efficiency_1e-9_per_cm_per_sr": 3300, "total_efficiency_1e-9_per_cm_per_sr": 7700, "lines": [{"frequency_cm-1": 66, "symmetry": "B1", "area_percent_of_strongest": "<1", "kinetic_energy_and_motion": "Cu 89%"}, {"frequency_cm-1": 71, "symmetry": "E", "area_percent_of_strongest": 14, "kinetic_energy_and_motion": "Cu 45%, Zr 24%, S 19%"}, {"frequency_cm-1": 90, "symmetry": "B2", "area_percent_of_strongest": "<1", "kinetic_energy_and_motion": "Zr 46%, Zn 32%, S 18%"}, {"frequency_cm-1": 92, "symmetry": "E", "area_percent_of_strongest": 8, "kinetic_energy_and_motion": "Cu 52%, Zn 22%, S 16%"}, {"frequency_cm-1": 143, "symmetry": "B2", "area_percent_of_strongest": 5, "kinetic_energy_and_motion": "Cu 63%, Zn 27%"}, {"frequency_cm-1": 160, "symmetry": "E", "area_percent_of_strongest": 2, "kinetic_energy_and_motion": "Cu 45%, Zn 34%"}, {"frequency_cm-1": 242, "symmetry": "E", "area_percent_of_strongest": 61, "kinetic_energy_and_motion": "S 73%, Cu 23%; stretches Cu–S"}, {"frequency_cm-1": 271, "symmetry": "B2", "area_percent_of_strongest": "<1", "kinetic_energy_and_motion": "S 69%, Zn 25%; stretches Zn–S"}, {"frequency_cm-1": 284, "symmetry": "B1", "area_percent_of_strongest": 16, "kinetic_energy_and_motion": "S 89%; stretches Cu–S"}, {"frequency_cm-1": 287, "symmetry": "E", "area_percent_of_strongest": "<1", "kinetic_energy_and_motion": "S 83%; stretches Zn–S"}, {"frequency_cm-1": 299, "symmetry": "A1", "area_percent_of_strongest": 19, "kinetic_energy_and_motion": "S 100%; stretches Zn–S"}, {"frequency_cm-1": 354, "symmetry": "E", "area_percent_of_strongest": 9, "kinetic_energy_and_motion": "S 71%, Zr 29%"}, {"frequency_cm-1": 362, "symmetry": "A1", "area_percent_of_strongest": 100, "kinetic_energy_and_motion": "S 100%"}, {"frequency_cm-1": 370, "symmetry": "B2", "area_percent_of_strongest": 2, "kinetic_energy_and_motion": "S 75%, Zr 25%"}], "optical_modes_by_where_symmetry_allows_them": {"Raman": "2A1 + 2B1", "Raman and infrared": "4B2 + 6E", "neither Raman nor infrared": "A2"}, "mean_electronic_permittivity": 8.14}, "ground_state": {"method": "r²SCAN", "program": "dft", "energy_above_hull_meV_per_atom": 68, "magnetic_order": "none"}, "notes_on_the_results": {"notes": ["In the vibration at 362 cm⁻¹, with the largest move of an atom taken as 0.1 Å, the first-order changes of length include +0.03 Å for Cu–S (2.31 Å long), +0.03 Å for Zn–S (2.34 Å long) and −0.10 Å for Zr–S (2.44 Å long).", "With a least direct gap of only 1.27 eV in r²SCAN, the Raman strengths are rough, and in our test a gap of 1.2 eV gave ZnO the wrong strongest line. They grow fast as a gap narrows, so any error in the gap shows in them, and a laser of 2.33 eV that is near the real gap, or above it, gives other strengths, by resonance.", "Polar modes are given at their transverse frequencies, with only the Raman area that is scattered within about 15 cm⁻¹ of those. Their longitudinal and oblique waves scatter at other frequencies, up to 392 cm⁻¹, and are left out of the lines, the total and the shares."]}, "run_times": {"this_property": ["r²SCAN DFPT Γ-point phonons, permittivity and Born charges with their ground state (8 atoms, 147 k-points, further k-points of its own for the field's response): 47 s on 16 vCPUs (Intel Xeon).", "r²SCAN DFPT Raman tensors and χ⁽²⁾ with their ground state (8 atoms, 5×5×5 k-mesh, further k-points of its own for the field's response): 46 s on 16 vCPUs (Intel Xeon).", "Together these used 25 vCPU-minutes."]}}